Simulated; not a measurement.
{"series": "Ions by the loss of I from CClₙI, in the gas", "what_changes": "the number of Cl ligands, n", "about": "These values are gathered from the members' own records, and the series may have further members that aren't given here. A pair of members is compared in the methods that have both. The methods disagree on it if two put it in opposite orders, each by more than any stated margin, and it's otherwise too close to tell if one is within that margin. Signs are counted likewise. A percentage is null where the mean size is within the margin. Agreement between methods doesn't show that they're right.", "quantities": [{"quantity": "the threshold at 0 K of dissociative attachment, with the electron on what is lost, in eV", "methods_and_checks": ["A threshold is the least energy that an electron has to bring for the parts at rest, with no barrier or resonance calculated, and a negative one means that the step gives out energy. Single points in PySCF, in a triple-zeta basis with diffuse functions (quadruple zeta for CCSD(T)), on ωB97X-D3(BJ) structures, with a shared spin–orbit shift and, unless the value is vertical, zero-point energy. A member may never have been made. Each ion has the lowest form that any start reached. Other isomers weren't searched for, and may lie lower. Thresholds of attachment aren't checked against measurements."], "members": [{"member": "e⁻ + CI → C + I⁻", "ωB97M-V": -0.37, "PBE0-D3(BJ)": -0.1, "r²SCAN-D4": -0.12, "B2GP-PLYP-D3(BJ)": -0.33, "CCSD(T)": -0.3}, {"member": "e⁻ + CClI → CCl + I⁻", "ωB97M-V": -1.1, "PBE0-D3(BJ)": -0.96, "r²SCAN-D4": -0.98, "B2GP-PLYP-D3(BJ)": -1.03, "CCSD(T)": -1.04}, {"member": "e⁻ + CCl2I → CCl2 + I⁻", "ωB97M-V": -1.42, "PBE0-D3(BJ)": -1.09, "r²SCAN-D4": -1.18, "B2GP-PLYP-D3(BJ)": -1.21, "CCSD(T)": -1.41}, {"member": "e⁻ + CCl3I → CCl3 + I⁻", "ωB97M-V": -1.37, "PBE0-D3(BJ)": -1.46, "r²SCAN-D4": -1.59, "B2GP-PLYP-D3(BJ)": -1.31, "CCSD(T)": -1.31}], "agreement": {"margin": 0.05, "all methods": {"on_each_member's_sign": {"agree": 4, "disagree": 0}, "on_each_pair's_order": {"agree": 5, "disagree": 1}}, "PBE0-D3(BJ) against ωB97M-V": {"on_each_member's_sign": {"agree": 4, "disagree": 0}, "on_each_pair's_order": {"agree": 5, "disagree": 0, "too_close_to_tell": 1}, "mean_difference": 0.163, "mean_absolute_difference_as_percent_of_the_mean_size": 19.5, "mean_absolute_difference_in_changes_between_members_as_percent_of_their_mean_size": 40.6}, "r²SCAN-D4 against ωB97M-V": {"on_each_member's_sign": {"agree": 4, "disagree": 0}, "on_each_pair's_order": {"agree": 5, "disagree": 0, "too_close_to_tell": 1}, "mean_difference": 0.0975, "mean_absolute_difference_as_percent_of_the_mean_size": 19.5, "mean_absolute_difference_in_changes_between_members_as_percent_of_their_mean_size": 44.7}, "B2GP-PLYP-D3(BJ) against ωB97M-V": {"on_each_member's_sign": {"agree": 4, "disagree": 0}, "on_each_pair's_order": {"agree": 5, "disagree": 0, "too_close_to_tell": 1}, "mean_difference": 0.095, "mean_absolute_difference_as_percent_of_the_mean_size": 8.9, "mean_absolute_difference_in_changes_between_members_as_percent_of_their_mean_size": 15.2}, "CCSD(T) against ωB97M-V": {"on_each_member's_sign": {"agree": 4, "disagree": 0}, "on_each_pair's_order": {"agree": 5, "disagree": 0, "too_close_to_tell": 1}, "mean_difference": 0.05, "mean_absolute_difference_as_percent_of_the_mean_size": 4.7, "mean_absolute_difference_in_changes_between_members_as_percent_of_their_mean_size": 5.3}}}, {"quantity": "the threshold at 0 K of dissociative ionisation, in eV", "methods_and_checks": ["A threshold is the least energy that an electron has to bring for the parts at rest, with no barrier or resonance calculated, and a negative one means that the step gives out energy. Single points in PySCF, in a triple-zeta basis with diffuse functions (quadruple zeta for CCSD(T)), on ωB97X-D3(BJ) structures, with a shared spin–orbit shift and, unless the value is vertical, zero-point energy. A member may never have been made. Each ion has the lowest form that any start reached. Other isomers weren't searched for, and may lie lower. The check that follows covers only the members that are marked as within it. On 16 measured thresholds of dissociative ionisation (of halomethanes, three hydrides and three carbonyls), ωB97M-V is off by a mean of 0.25 eV (2.1%), which passes the limit of 3% that was set beforehand, as do its trends."], "members": [{"member": "e⁻ + CI → C⁺ + I + 2 e⁻", "ωB97M-V": 13.86, "PBE0-D3(BJ)": 14.38, "r²SCAN-D4": 14.55, "B2GP-PLYP-D3(BJ)": 13.91, "CCSD(T)": 13.84}, {"member": "e⁻ + CClI → CCl⁺ + I + 2 e⁻", "note": "It's within the check.", "ωB97M-V": 10.62, "PBE0-D3(BJ)": 11.08, "r²SCAN-D4": 11.12, "B2GP-PLYP-D3(BJ)": 10.77, "CCSD(T)": 10.69}, {"member": "e⁻ + CCl2I → CCl2⁺ + I + 2 e⁻", "ωB97M-V": 10.67, "PBE0-D3(BJ)": 10.84, "r²SCAN-D4": 10.72, "B2GP-PLYP-D3(BJ)": 10.73, "CCSD(T)": 10.77}], "agreement": {"margin": 0.05, "all methods": {"on_each_member's_sign": {"agree": 3, "disagree": 0}, "on_each_pair's_order": {"agree": 2, "disagree": 1}}, "PBE0-D3(BJ) against ωB97M-V": {"on_each_member's_sign": {"agree": 3, "disagree": 0}, "on_each_pair's_order": {"agree": 2, "disagree": 0, "too_close_to_tell": 1}, "mean_difference": 0.383, "mean_absolute_difference_as_percent_of_the_mean_size": 3.3, "mean_absolute_difference_in_changes_between_members_as_percent_of_their_mean_size": 10.8}, "r²SCAN-D4 against ωB97M-V": {"on_each_member's_sign": {"agree": 3, "disagree": 0}, "on_each_pair's_order": {"agree": 2, "disagree": 0, "too_close_to_tell": 1}, "mean_difference": 0.413, "mean_absolute_difference_as_percent_of_the_mean_size": 3.5, "mean_absolute_difference_in_changes_between_members_as_percent_of_their_mean_size": 19.8}, "B2GP-PLYP-D3(BJ) against ωB97M-V": {"on_each_member's_sign": {"agree": 3, "disagree": 0}, "on_each_pair's_order": {"agree": 2, "disagree": 0, "too_close_to_tell": 1}, "mean_difference": 0.0867, "mean_absolute_difference_as_percent_of_the_mean_size": 0.7, "mean_absolute_difference_in_changes_between_members_as_percent_of_their_mean_size": 3.1}, "CCSD(T) against ωB97M-V": {"on_each_member's_sign": {"agree": 3, "disagree": 0}, "on_each_pair's_order": {"agree": 2, "disagree": 0, "too_close_to_tell": 1}, "mean_difference": 0.05, "mean_absolute_difference_as_percent_of_the_mean_size": 0.5, "mean_absolute_difference_in_changes_between_members_as_percent_of_their_mean_size": 3.7}}}, {"quantity": "the threshold at 0 K of dissociative attachment, with the electron on what remains, in eV", "methods_and_checks": ["A threshold is the least energy that an electron has to bring for the parts at rest, with no barrier or resonance calculated, and a negative one means that the step gives out energy. Single points in PySCF, in a triple-zeta basis with diffuse functions (quadruple zeta for CCSD(T)), on ωB97X-D3(BJ) structures, with a shared spin–orbit shift and, unless the value is vertical, zero-point energy. A member may never have been made. Each ion has the lowest form that any start reached. Other isomers weren't searched for, and may lie lower. Thresholds of attachment aren't checked against measurements."], "members": [{"member": "e⁻ + CI → C⁻ + I", "ωB97M-V": 1.23, "PBE0-D3(BJ)": 1.46, "r²SCAN-D4": 1.4, "B2GP-PLYP-D3(BJ)": 1.41, "CCSD(T)": 1.4}, {"member": "e⁻ + CClI → CCl⁻ + I", "ωB97M-V": 0.67, "PBE0-D3(BJ)": 0.74, "r²SCAN-D4": 0.66, "B2GP-PLYP-D3(BJ)": 0.7, "CCSD(T)": 0.74}, {"member": "e⁻ + CCl2I → CCl2⁻ + I", "ωB97M-V": -0.02, "PBE0-D3(BJ)": 0.19, "r²SCAN-D4": 0.05, "B2GP-PLYP-D3(BJ)": 0.08, "CCSD(T)": -0.03}], "agreement": {"margin": 0.05, "all methods": {"on_each_member's_sign": {"agree": 2, "disagree": 0, "too_close_to_tell": 1}, "on_each_pair's_order": {"agree": 3, "disagree": 0}}, "PBE0-D3(BJ) against ωB97M-V": {"on_each_member's_sign": {"agree": 2, "disagree": 0, "too_close_to_tell": 1}, "on_each_pair's_order": {"agree": 3, "disagree": 0}, "mean_difference": 0.17, "mean_absolute_difference_as_percent_of_the_mean_size": 26.6, "mean_absolute_difference_in_changes_between_members_as_percent_of_their_mean_size": 12.8}, "r²SCAN-D4 against ωB97M-V": {"on_each_member's_sign": {"agree": 2, "disagree": 0, "too_close_to_tell": 1}, "on_each_pair's_order": {"agree": 3, "disagree": 0}, "mean_difference": 0.0767, "mean_absolute_difference_as_percent_of_the_mean_size": 13.0, "mean_absolute_difference_in_changes_between_members_as_percent_of_their_mean_size": 14.4}, "B2GP-PLYP-D3(BJ) against ωB97M-V": {"on_each_member's_sign": {"agree": 2, "disagree": 0, "too_close_to_tell": 1}, "on_each_pair's_order": {"agree": 3, "disagree": 0}, "mean_difference": 0.103, "mean_absolute_difference_as_percent_of_the_mean_size": 16.1, "mean_absolute_difference_in_changes_between_members_as_percent_of_their_mean_size": 12.0}, "CCSD(T) against ωB97M-V": {"on_each_member's_sign": {"agree": 2, "disagree": 0, "too_close_to_tell": 1}, "on_each_pair's_order": {"agree": 3, "disagree": 0}, "mean_difference": 0.0767, "mean_absolute_difference_as_percent_of_the_mean_size": 13.0, "mean_absolute_difference_in_changes_between_members_as_percent_of_their_mean_size": 14.4}}}]}